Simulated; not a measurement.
{"material": "amorphous Zr₆₇W₂₁Si₁₂", "nominal_atomic_percent": {"Si": 12.0, "W": 21.0, "Zr": 67.0}, "how_its_cells_were_made": "The learned potential PET-MAD-S 1.6 cooled 6 melts of about 100 atoms (starting temperature 2600 to 3000 K) at 29 to 33 K/ps, with its pressure corrected to DFT's, to 45% of their starting temperature, and then to 300 K in a few ps. VASP, in r²SCAN at one k-point, without spin, then relaxed each glass's atoms and volume at 0 K. So fast a quench leaves more disorder than a real glass has, and the composition may really crystallise or unmix.", "cell": "Number 3 of 6. One cell's values scatter about the glass's.", "atoms_in_the_cell": {"Si": 12, "W": 21, "Zr": 67}, "structure": {"method": "A learned potential's quench, relaxed in r²SCAN by VASP.", "cubic_cell_side_angstrom": 12.702, "positions_angstrom": {"Si": [[6.68, 9.16, 0.29], [2.67, 0.73, 4.62], [0.52, 8.67, 8.03], [2.66, 7.53, 12.57], [4.3, 4.24, 0.7], [9.59, 12.4, 12.63], [12.68, 1.26, 7.9], [4.34, 12.67, 12.45], [1.03, 7.36, 3.59], [8.55, 1.57, 4.14], [11.76, 11.66, 4.17], [8.48, 8.35, 3.95]], "W": [[5.76, 4.52, 5.94], [10.11, 0.17, 2.6], [10.26, 4.5, 0.69], [3.89, 4.92, 8.19], [10.76, 8.17, 0.43], [11.79, 6.31, 2.09], [11.85, 10.19, 6.3], [0.75, 12.23, 5.93], [12.19, 3.79, 11.05], [10.05, 5.79, 7.67], [8.48, 7.5, 8.69], [4.38, 8.61, 5.66], [8.48, 1.79, 1.5], [7.69, 0.16, 6.22], [11.46, 4.1, 6.18], [0.8, 1.6, 10.32], [0.62, 2.2, 5.56], [4.8, 4.48, 3.21], [2.49, 7.06, 7.96], [5.8, 2.59, 7.6], [11.79, 11.1, 1.69]], "Zr": [[6.91, 9.65, 5.9], [9.77, 5.91, 10.97], [1.57, 10.95, 3.36], [0.26, 11.29, 8.7], [3.38, 2.51, 9.36], [12.54, 6.8, 6.09], [5.16, 4.46, 10.84], [7.32, 4.51, 0.21], [1.12, 3.97, 7.79], [5.94, 6.87, 3.94], [4.29, 11.39, 5.32], [7.95, 12.21, 10.27], [11.81, 10.77, 11.65], [8.55, 3.33, 6.11], [0.36, 3.79, 0.95], [10.68, 0.94, 5.88], [5.53, 7.03, 7.62], [9.23, 11.0, 4.7], [3.4, 10.0, 8.14], [5.72, 1.79, 4.67], [2.66, 0.52, 7.53], [1.53, 8.98, 10.54], [3.03, 6.14, 5.3], [9.5, 11.12, 7.83], [7.52, 4.65, 8.84], [6.82, 9.6, 8.75], [10.63, 3.03, 3.17], [3.86, 9.99, 0.3], [1.71, 9.14, 5.67], [6.88, 11.95, 0.47], [5.88, 1.49, 10.69], [12.66, 6.52, 12.15], [2.35, 5.78, 1.87], [9.04, 2.5, 11.46], [4.04, 12.36, 2.41], [2.92, 2.74, 2.77], [8.8, 9.64, 11.4], [11.56, 1.45, 0.29], [8.27, 1.59, 8.53], [6.1, 9.62, 2.87], [7.94, 6.23, 5.99], [8.43, 7.15, 1.38], [0.48, 4.56, 4.0], [2.78, 2.22, 12.35], [2.69, 12.14, 10.38], [1.43, 12.24, 0.45], [4.14, 7.56, 10.24], [3.37, 3.12, 5.9], [7.56, 4.12, 3.22], [6.96, 12.31, 3.33], [10.97, 8.73, 9.52], [5.45, 10.63, 10.75], [5.6, 12.41, 8.08], [5.2, 6.83, 0.83], [12.49, 6.1, 9.17], [0.37, 1.05, 3.02], [9.82, 8.43, 6.42], [5.69, 2.02, 1.31], [6.95, 7.21, 11.01], [10.69, 3.29, 8.8], [3.48, 8.5, 2.95], [10.1, 5.86, 4.14], [2.25, 5.07, 10.95], [0.72, 8.94, 1.16], [9.1, 10.12, 1.71], [11.36, 8.85, 3.63], [10.9, 0.51, 10.1]]}}, "density": {"method": "The volume that VASP's r²SCAN gave after the learned potential's quench.", "known_error": "Against 31 measured amorphous metals it was 3% high on average, and its root-mean-square error in a change was 9%.", "g_per_cm3": 8.35}, "resistivity": {"method": "Calculated by the Kubo–Greenwood formula, in r²SCAN without spin, by our plane-wave PAW DFT code, at 500 eV on a shifted 3×3×3 mesh. The formula's delta function is broadened to a half-width of 0.1 eV at 1/e of its height. The conductivity is averaged over the axes. The structure is VASP's relaxed one, with no thermal motion, so the temperature enters only by the Fermi function. Spin–orbit coupling, localisation beyond the cell, and a real sample's impurities, voids and surfaces are left out.", "known_error": "It narrowly missed our bar on 93 measured amorphous metals with under 40% of Mn, Fe and Co. It was about 10% low on average, and the root-mean-square error of the logarithm was 26% (32% among films), against 53% for one constant. By a split made afterwards, the 71 that are based on transition metals give 21% against 28%, with 83% of clearly different pairs in the right order, where our bar is 85%. All ten that measure over 300 µΩ cm came out at 0.4 to 0.7 of that. Only one of the 93 held nitrogen, and none was a boride or phosphide of an early transition metal.", "at_300_k_microohm_cm": 165.0, "at_other_broadenings_microohm_cm": {"0.05 eV": 178.0, "0.2 eV": 160.0, "0.4 eV": 158.0}, "notes_on_the_results": {"cautions": ["Among the checked alloys that were calculated at 100 to 200 µΩ cm, one constant did as well as this method (22%), so a small difference from another such alloy may not be real."]}}, "density_of_states": {"method": "Our sums over the same levels, in r²SCAN without spin, by our plane-wave PAW DFT code, each broadened by exp(−x²/s²) with s = 0.15 eV, and counting both spins.", "known_error": "It wasn't checked against measurements. A measured Sommerfeld coefficient is larger than the bare one, by the electrons' coupling to vibrations and spins.", "at_the_fermi_level_per_ev_and_atom": 0.89}, "run_times": ["r²SCAN ground state and Kubo–Greenwood sums in our DFT code (100 atoms): 328 s on 16 vCPUs (AMD EPYC)."]}